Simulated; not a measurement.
{"material": "4 layers of WS₂, stacked as AbA BcB AbA BaB", "series": ["4 layers of WS₂: the stacking changes"], "method": "Plane-wave PAW DFT in VASP, with static nuclei and a dipole correction, for a free-standing stack. It's relaxed in r²SCAN+rVV10 at 380 eV and 12×12 k-points, and again in each of rev-vdW-DF2, optB86b-vdW and LDA, on that method's own lattice. The lattice is the lone layer's. HSE06-D3(BJ) gives single points on the r²SCAN+rVV10 structures, at 350 eV and 6×6 k-points. Levels are generalised Kohn–Sham ones, on the mesh and the lines of symmetry, or for HSE06 on its mesh and at the main method's edges and valleys. Spin–orbit coupling is left out unless it's named, and starts with spin were tried in r²SCAN+rVV10. Each layer's type of structure is assumed, and it may never have been made in that form. The stacking is chosen, and keeps its threefold symmetry. It needn't be the lowest. The FFT grids are set by hand, so that compared runs share them, and VASP warns wherever one is under its accurate size.", "definitions": "A stacking's letters are its planes' sites from the bottom, with capitals for the anions and a space between layers. Two layers are parallel if the sites run the same way from the first plane of each to its second. The binding energy is against the layers alone on the same lattice, per area of one interface, and a spacing is between the facing planes of atoms. The potential's step is the electrostatic potential in the vacuum above less that below, and so is positive where the dipole points up. An electron's vacuum level is that much higher below than above. The polarisation is the dipole per area, which is ε₀ times the step. The moved electrons are those that cross the middle of a gap as the layers are put together.", "known_errors": ["Against measurements, r²SCAN+rVV10's mean absolute error, as a share of their mean, is 16% for the steps of BN's and four dichalcogenides' parallel stacks of 2 to 6 layers (chiefly Wang et al., arXiv:2108.07659, and Cao et al., arXiv:2407.20303; 14 values, mostly too low; 18% in changes between like cases, with 13 of 16 the right way; mark met); 0.3% for hexagonal layers' lattice constants, against their bulk crystals' (11 values, mostly too high; 2.2% in changes between like cases, with 53 of 53 the right way; mark met); 1.6% for the distances between layers' middles, against their bulk crystals' (13 values, mostly too high; 3.4% in changes between like cases, with 67 of 67 the right way; mark met). The marks are our own, and were set beforehand.", "r²SCAN+rVV10's steps are 10% off measured ones in bilayers and 20% in thicker stacks, for BN and dichalcogenides. It puts MoS₂'s above those of WS₂, MoSe₂ and WSe₂, where the one study of all four puts it lowest.", "The LDA has no long-range dispersion. Its binding energies in an early sample of bilayers differ from r²SCAN+rVV10's by 34% (144 cases, mostly below, and 50% at worst).", "Band edges and gaps weren't checked against measurements. These methods' gaps, HSE06's included, are usually under a free layer's quasiparticle gap."], "layers": [{"layer": "WS₂", "structure": "trigonal prismatic (H)", "r²SCAN+rVV10": {"own_lattice_constant_A": 3.173, "strain_percent": 0.0, "size_of_its_own_step_V": 0.0}}], "each_layer_against_the_one_below": ["parallel", "parallel", "antiparallel"], "lattice_constant_A": {"r²SCAN+rVV10": 3.173, "rev-vdW-DF2": 3.17, "optB86b-vdW": 3.168, "LDA": 3.131}, "binding_energy_meV_per_A2": {"r²SCAN+rVV10": 22.34, "LDA": 12.3}, "spacings_from_the_bottom_A": {"r²SCAN+rVV10": [3.128, 3.12, 3.136], "rev-vdW-DF2": [3.051, 3.05, 3.057], "optB86b-vdW": [3.066, 3.064, 3.074], "LDA": [2.936, 2.941, 2.944]}, "potential's_step_mV": {"r²SCAN+rVV10": 0.9, "rev-vdW-DF2": 0.1, "optB86b-vdW": 0.2, "LDA": -0.8, "HSE06-D3(BJ)": 1.1}, "methods_agree_on_its_sign": "too small to tell", "polarisation_pC_per_m": {"r²SCAN+rVV10": 0.008, "rev-vdW-DF2": 0.001, "optB86b-vdW": 0.002, "LDA": -0.007, "HSE06-D3(BJ)": 0.01}, "rise_of_the_mean_potential_at_the_atoms_from_each_layer_to_the_next_mV": {"r²SCAN+rVV10": [-46.2, 54.1, -7.1], "rev-vdW-DF2": [-51.4, 59.8, -8.3], "rev-vdW-DF2 with spin–orbit coupling": [-50.7, 59.0, -8.3], "optB86b-vdW": [-48.9, 56.4, -7.4], "LDA": [-65.6, 76.9, -12.3], "HSE06": [-41.6, 48.5, -6.2]}, "electrons_moved_up_across_each_gap_1e12_per_cm2": {"r²SCAN+rVV10": [1.63, -1.7, 0.1]}, "gap_eV": {"r²SCAN+rVV10": 1.29, "rev-vdW-DF2": 1.111, "rev-vdW-DF2 with spin–orbit coupling": 1.007, "optB86b-vdW": 1.141, "LDA": 0.987, "HSE06": 1.728}, "valence_and_conduction_edges_against_the_vacuum_above_eV": {"r²SCAN+rVV10": [-5.323, -4.034], "rev-vdW-DF2": [-5.355, -4.244], "rev-vdW-DF2 with spin–orbit coupling": [-5.349, -4.342], "optB86b-vdW": [-5.325, -4.184], "LDA": [-5.266, -4.279], "HSE06": [-5.532, -3.805]}, "their_places": {"r²SCAN+rVV10": ["Γ, with 12%, 46%, 35% and 7% on the layers from the bottom", "0.53 of the way from Γ to K, with 10%, 22%, 44% and 24% on the layers from the bottom"], "rev-vdW-DF2 with spin–orbit coupling": ["Γ, with 12%, 47%, 34% and 7% on the layers from the bottom", "0.53 of the way from Γ to K, with 17%, 29%, 45% and 10% on the layers from the bottom"], "HSE06": ["Γ, with 12%, 45%, 35% and 7% on the layers from the bottom", "K, with 0%, 0%, 100% and 0% on the layers from the bottom"]}, "r²SCAN+rVV10_structure": {"cell_A": [[2.7482, -1.5867, 0.0], [2.7482, 1.5867, 0.0], [0.0, 0.0, 37.0]], "fractional_positions": {"S": "0.0000 0.0000 0.2041; 0.0000 0.0000 0.2887; 0.3333 0.3333 0.3732; 0.3333 0.3333 0.4578; 0.0000 0.0000 0.5421; 0.0000 0.0000 0.6267; 0.3333 0.3333 0.7114; 0.3333 0.3333 0.7960", "W": "0.3333 0.3333 0.2464; 0.6667 0.6667 0.4155; 0.3333 0.3333 0.5844; 0.0000 0.0000 0.7538"}}, "run_times": ["r²SCAN+rVV10 relaxation in VASP, 3 runs (3 atoms): 62 to 145 s each on 8 vCPUs (AMD EPYC).", "r²SCAN+rVV10 relaxation in VASP (12 atoms): 479 s on 16 vCPUs (AMD EPYC).", "r²SCAN+rVV10 single point and bands in VASP (12 atoms): 280 s on 32 vCPUs (AMD EPYC).", "rev-vdW-DF2 relaxation in VASP, 3 runs (3 to 12 atoms): 58 to 248 s each on 8 vCPUs (AMD EPYC).", "rev-vdW-DF2 single point and bands in VASP (12 atoms): 121 s on 16 vCPUs (Intel Xeon).", "rev-vdW-DF2 single point and bands with spin–orbit coupling in VASP (12 atoms): 589 s on 32 vCPUs (Intel Xeon).", "optB86b-vdW relaxation in VASP, 3 runs (3 to 12 atoms): 50 to 422 s each on 8 vCPUs (AMD EPYC).", "optB86b-vdW single point and bands in VASP (12 atoms): 172 s on 16 vCPUs (Intel Xeon).", "LDA relaxation in VASP, 3 runs (3 to 12 atoms): 27 to 914 s each on 8 vCPUs (AMD EPYC).", "LDA single point and bands in VASP (12 atoms): 154 s on 16 vCPUs (AMD EPYC).", "r²SCAN+rVV10 single points with spin in VASP (12 atoms): 998 s on 16 vCPUs (AMD EPYC).", "r²SCAN+rVV10 single points of the layers, together and alone, in VASP (12 atoms): 368 s on 16 vCPUs (AMD EPYC).", "HSE06-D3(BJ) single point in VASP (12 atoms): 1,305 s on 32 vCPUs (Intel Xeon)."]}